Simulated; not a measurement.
{"formula": "Mg2PtIn", "space_group": "P6_3/mmc", "property": "plasma frequency and Fermi velocity", "method": {"name": "r²SCAN", "program": "The DFT code and BoltzTraP2 26.3.1", "known_error": "In our tests on 28 metals, its plasma frequencies missed the measured ones by 13% in the median and were mostly too high, most of all in the magnets Fe and FeSn, at 1.7 and 2.6 times the measured."}, "notes": ["BoltzTraP2 interpolated the bands from 720 irreducible k-points. The sums over the Fermi surface are at 300 K, without spin–orbit coupling. The plasma frequency is Drude's, unscreened. All electrons are taken to have one mean free path λ, which isn't calculated. Correlations that make electrons heavier are left out."], "structure": {"cell": {"a": 4.627, "c": 8.45}, "sites": [["Mg", "4f", "1/3", "2/3", 0.5773], ["Pt", "2c", "1/3", "2/3", 0.25], ["In", "2b", 0, 0, 0.25]], "relaxed_in": "r²SCAN", "starting_structure": "a calculated one, made by putting other elements into a structure from the Materials Project or the Crystallography Open Database and relaxing it with the learned potential PET-OMat"}, "values": {"plasma_frequency_eV": 5.55, "rms_fermi_velocity_1e5_m_per_s": 8.74, "resistivity_times_mean_free_path_1e-16_ohm_m2": 14.9, "lowest_plasma_frequency_eV": 4.05, "highest_plasma_frequency_eV": 6.17, "resistivity_times_mean_free_path_along_best_axis_1e-16_ohm_m2": 12.7, "resistivity_times_mean_free_path_along_worst_axis_1e-16_ohm_m2": 22.4}, "ground_state": {"method": "r²SCAN", "program": "dft", "energy_above_hull_meV_per_atom": 0, "magnetic_order": "none"}, "notes_on_the_results": {"notes": ["The plasma frequency is 6.17 eV in the ab plane and 4.05 along c, with a root mean square of 5.55.", "The resistivity times λ is 12.7 × 10⁻¹⁶ Ω m² in the ab plane and 22.4 along c, with a harmonic mean of 14.9."]}, "run_times": {"this_property": ["r²SCAN single point with band energies, 2 runs (8 atoms, 405 k-points): 22 s (bands at 56 k-points) and 25 s (bands at 120 k-points) on 4 vCPUs.", "r²SCAN single point with band energies, 5 runs (8 atoms, 405 k-points): from 11 s to 23 s (both of those: bands at 320 k-points) on 16 vCPUs, summing to 84 s.", "BoltzTraP2, band interpolation and Boltzmann transport, 4 runs (8 atoms, 6 bands): from 13 s (264 irreducible k-points) to 15 s (56 irreducible k-points) on 4 vCPUs (Intel Xeon), summing to 56 s.", "Together these used 29 vCPU-minutes."]}}